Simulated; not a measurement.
{"formula": "V5O4(BO3)2", "space_group": "P2_12_12", "property": "magnetic ground state among collinear orders", "method": {"name": "r²SCAN+U (U = 1 eV on V)", "program": "dft", "known_error": "On oxides and halides with a U in our tests, it told rightly whether a magnet has a net moment or is an antiferromagnet in 158 of 184, missed measured ordered moments by 0.3 μB on average, and gave an order to 10 of 11 that really have none. Its competing phases and elements may have used any of our builds. Put on one zero, their energies agreed within 0.13 meV per atom in nine of ten, but about one magnetic run in fifty ended in another state."}, "notes": ["The moments are spins alone, and a site's is that within a sphere whose radius is about 0.4 of its atom's shortest bond.", "A label such as V1 counts that element's sites, in the structure's order.", "In our tests on oxides, the gap in r²SCAN with a U missed measured ones by 0.5 eV on average, and was about as often too wide as too narrow.", "With a U, an order of the d orbitals can distort a crystal far more than it really does."], "caution": "Some of these results are doubtful; see the notes after them.", "structure": {"cell": {"a": 9.298, "b": 12.236, "c": 3.042}, "sites": [["V", "2a", 0, 0, 0.0226], ["V", "4c", 0.0137, 0.2906, 0.0159], ["V", "4c", 0.2455, 0.6109, 0.5047], ["B", "4c", 0.2159, 0.8569, 0.514], ["O", "4c", 0.1092, 0.1482, 0.9817], ["O", "4c", 0.1215, 0.589, 0.0092], ["O", "4c", 0.1317, 0.7633, 0.5172], ["O", "4c", 0.1377, 0.3455, 0.4938], ["O", "4c", 0.1527, 0.9577, 0.5175]], "relaxed_in": "r²SCAN+U (U = 1 eV on V)", "starting_structure": "a calculated one from the Materials Project"}, "values": {"magnetic_order": "antiferromagnetic", "kind_of_order_is_decided_in_this_method": true, "net_moment_μB_per_formula_unit": 0.0, "site_moments_μB": {"V1": [2.15, -2.15], "V2": [1.53, -1.53], "V3": [1.49, -1.49]}, "list_of_orders": [{"order": "the ground state's order (spins opposed in all of the V1–V1 pairs at 3.07 Å, none of the V1–V2 pairs at 3.56 Å, none of the V2–V2 pairs at 4.77 Å and none of the V3–V3 pairs at 5.25 Å)", "energy_meV_per_magnetic_atom": -18.9}, {"order": "spins opposed in all of the V1–V1 pairs at 3.07 Å, all of the V1–V2 pairs at 3.56 Å, none of the V2–V2 pairs at 4.77 Å and none of the V3–V3 pairs at 5.25 Å", "energy_meV_per_magnetic_atom": -18.8}, {"order": "spins opposed in all of the V1–V1 pairs at 3.07 Å, none of the V1–V2 pairs at 3.56 Å, none of the V2–V2 pairs at 4.77 Å and all of the V3–V3 pairs at 5.25 Å", "energy_meV_per_magnetic_atom": -18.6}, {"order": "parallel spins", "energy_meV_per_magnetic_atom": 0}]}, "ground_state": {"method": "r²SCAN+U", "program": "dft", "energy_above_hull_meV_per_atom": 39}, "notes_on_the_results": {"notes": ["By their coarse meshes of k-points, the list's energies can be several meV off.", "The crystal's relaxation began in space group Pbam with 34 atoms in the primitive cell, and didn't keep that symmetry.", "Spins are opposed in all of the V1–V1 pairs at 3.04 Å and in all of the V2–V2 pairs at 3.04 Å.", "This is the lowest state found from 68 collinear starts. The list's distances and energies, per V, are from rougher runs with fewer k-points, on the structure relaxed from parallel spins. With the two compared states relaxed and with the full k-points, this state lies 38 meV per V below parallel spins. The list leaves out further states, from −18.5 up. In the list, the state at 0 is a metal.", "This order ends lower than in the list, after a relaxation that shifts atoms by up to 0.08 Å.", "The electrons with a U may settle in several states, and this is the lowest that a search found in this cell. The orbitals with a U have less symmetry than the starting structure, and the atoms were free to follow."]}}